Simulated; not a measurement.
{"formula": "Ba3P3O10Br", "space_group": "P2_12_12_1", "property": "band gap", "method": {"name": "HSE06, without phonons or spin–orbit coupling, but for the values that name the coupling", "program": "dft"}, "notes": ["Coordinates of k are in the reciprocal axes of the conventional cell."], "structure": {"cell": {"a": 7.25, "b": 11.336, "c": 13.963}, "sites": [["Ba", "4a", 0.1211, 0.0053, 0.181], ["Ba", "4a", 0.1174, 0.739, 0.9109], ["Ba", "4a", 0.1415, 0.2573, 0.8858], ["P", "4a", 0.0825, 0.5074, 0.7477], ["P", "4a", 0.1137, 0.9743, 0.4769], ["P", "4a", 0.1814, 0.5153, 0.5371], ["O", "4a", 0.0243, 0.8931, 0.7648], ["O", "4a", 0.0433, 0.1126, 0.7334], ["O", "4a", 0.0745, 0.6113, 0.4879], ["O", "4a", 0.1106, 0.4652, 0.0093], ["O", "4a", 0.1254, 0.3909, 0.5154], ["O", "4a", 0.1585, 0.9512, 0.3734], ["O", "4a", 0.1747, 0.8744, 0.5429], ["O", "4a", 0.1675, 0.0952, 0.5148], ["O", "4a", 0.1854, 0.5415, 0.6478], ["O", "4a", 0.2377, 0.4989, 0.8196], ["Br", "4a", 0.0354, 0.7275, 0.1943]], "relaxed_in": "r²SCAN", "starting_structure": "a measured one from the Crystallography Open Database"}, "values": {"band_gap_eV": 6.75, "gap_type": "direct", "valence_top_at": "Γ", "conduction_bottom_at": "Γ", "least_direct_gap_eV": 6.75, "band_gap_with_spin_orbit_eV": 6.69}, "ground_state": {"method": "r²SCAN", "program": "dft", "energy_above_hull_meV_per_atom": 0, "band_gap_eV": 5.91, "magnetic_order": "none"}, "notes_on_the_results": {"notes": ["The valence bands are as high at the zone-boundary point k = (0.5, 0, 0), to within 0.01 eV.", "The gap with spin–orbit coupling is HSE06's, less the 0.06 eV that the coupling takes from the gap in r²SCAN on this structure."], "on_the_method": {"known_error": "In our tests on 19 crystals other than halides to which it gave over 6 eV, HSE06 missed the measured gap, mostly an edge of absorption, by 0.65 eV on average, and was usually too narrow."}}, "run_times": {"this_property": ["HSE06 single point with band energies (68 atoms, 4 k-points, bands at 6 k-points): 64 s on 32 vCPUs (AMD EPYC).", "r²SCAN+SOC single point with band energies (68 atoms, 8 k-points, with a search for the band edges over many further k-points): 12 min on 16 vCPUs (AMD EPYC).", "Together these used 3.8 vCPU-hours.", "Of these, the runs added for a study of the band edges with spin–orbit coupling (methods run: r²SCAN+SOC) used 3.3 vCPU-hours.", "A calculation may also rest on runs that weren't added for it."]}}